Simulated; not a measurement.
{"formula": "CaO", "space_group": "Pm-3m", "property": "Bader charges", "method": {"name": "r²SCAN, with Bader's analysis of the density", "program": "our DFT code", "known_error": "In our tests on over 100 crystals, our DFT code's and VASP's mean charges of an element differed by 0.01 e in the median, and by about 0.3 e at most, in perchlorates, where our DFT code's match a calculation with all the electrons."}, "notes": ["A Bader charge is not an oxidation state: in a salt it's usually smaller, and in an alloy it also counts how the atoms share the space.", "Our own script averages the atoms' charges, and gives any maximum of the density on a bond between two like atoms of a non-metal or metalloid to those atoms.", "The remaining notes are on the crystal's structure and ground state.", "The gap in r²SCAN is typically 20 to 30% too narrow, by our tests."], "structure": {"cell": {"a": 2.903}, "sites": [["Ca", "1a", 0, 0, 0], ["O", "1b", 0.5, 0.5, 0.5]], "relaxed_in": "r²SCAN", "starting_structure": "a calculated one from the Materials Cloud three-dimensional crystals database, as copied in the data set Massive Atomic Diversity"}, "values": {"mean_charges_e": {"Ca": 1.51, "O": -1.51}, "mean_basin_volumes_Å3": {"Ca": 10.9, "O": 13.5}}, "ground_state": {"method": "r²SCAN", "program": "our DFT code", "energy_above_hull_meV_per_atom": 477, "magnetic_order": "none"}, "notes_on_the_results": {"notes": ["The remaining notes are on the crystal's structure and ground state.", "The crystal lies 477 meV per atom above another structure of this formula, a measured one (COD 9006712) in space group Fm-3m."]}, "run_times": {"this_property": ["Our DFT code, r²SCAN single point with Bader charges (2 atoms, 1,458 k-points): 1 s on 4 vCPUs (AMD EPYC)."]}}